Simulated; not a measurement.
{"material": "amorphous SiO₂/largely crystalline HfO₂ with an oxide layer of 50% Dy and 50% Zr, at 3.6×10¹⁴ cations/cm²", "family": "thinner and thicker dipole layers between amorphous silica and largely crystalline hafnia", "design": {"dopant": "Dy", "codopant": "Zr", "share": 50, "cations": 4}, "added_cations_1e14_per_cm2": {"Dy": 1.81, "Zr": 1.81}, "method": "Learned potentials made this structure. NEP89 quenched the two films, and PET-MAD relaxed them, and then, with every mass set to 25 u, melted the middle of the stack at 5000 K, held it at 3200 K for 4.5 ps, cooled it to 1400 K in 9 ps and then to 100 K, and relaxed it. r²SCAN in our DFT code at 500 eV (PAW, Γ point, dipole correction) then relaxed it for up to 12 steps, towards 0.12 eV/Å. Atoms tagged 0 stayed where the potentials put them, and those tagged 2 moved as one body. The undoped stacks' and crystalline oxides' values were calculated beforehand in our DFT code, with the same PAW files. A threshold shift is the vacuum step of a blank, which is the same stack with a layer of HfO₂, less this stack's. The learned potential is poor for open 4f shells, so it melted Y in place of Dy, and only the DFT relaxation tells the two apart. There Dy is trivalent, with its 4f electrons held in the core, so their levels are left out of the gap. The blank's layer has as many cations as this one. What HSE06 adds to the blank is taken from a blank with eight. No cell was tested for whether bonds still join the silica to the hafnia.", "check_against_measurements": "At this dose the method failed its check. With La, Al and Y, mean shifts from the blank were 0.165 V off, where predicting no shift gives 0.166, though the three came out in the measured order. From the stack with no layer, which wasn't the check's zero, they were 0.05 V off. The measured values were interpolated or scaled from other doses, and the other elements and quantities are unchecked at this one. Measured with Dy alone, in other stacks: about −0.25 V from a 1 nm cap, of which an unknown share reached the interface (Van Elshocht et al., Journal of Vacuum Science and Technology B 27, 209, 2009). No measured shift was compared for Zr.", "limits": "There is no silicon channel, gate metal or fixed charge, and the layer was put at the interface by hand. The potentials have no explicit long-range electrostatics. PET-MAD's energies favour large dipoles more than r²SCAN's do, so it probably exaggerates differences between layers. The slab's free faces can set its gap. The melt's height is fixed by an assumed volume for each oxide, which the added thickness mostly repeats.", "note": "This is one small glass. Its step scatters from glass to glass by 0.6 to 1.2 V, depending on the layer, so only the mean of many is a prediction. A state's shares are as our DFT code divides it among the atoms, and another division would give other shares.", "caution": "Some of these results are doubtful; see the notes after them.", "zero_of_the_shifts": "The blank only adds HfO₂ to HfO₂, which should shift nothing, yet its vacuum step lies 0.21 ± 0.05 V from that of the stack with no layer, for an unknown cause. So the zero of these shifts is unsure by about that much, and those from the blank were mostly more negative than the measured ones. This layer's mean shift is negative from the blank and positive from the stack with no layer, so the calculation doesn't show which way it moves a threshold.", "threshold_shift_of_all_cells_V": {"mean": -0.064, "standard_error": 0.065, "cells": 128, "mean_from_the_stack_with_no_layer": 0.15}, "r2SCAN": {"vacuum_step_hafnia_less_silica_eV": -1.55, "slab_gap_eV": 4.368, "highest_filled_state_shares": {"O": 0.95, "Si": 0.01, "Hf": 0.03, "Zr": 0.0, "Dy": 0.0}, "lowest_empty_state_shares": {"O": 0.43, "Si": 0.01, "Hf": 0.53, "Zr": 0.02, "Dy": 0.0}, "threshold_shift_V": -0.049, "largest_force_left_eV_per_angstrom": 0.114, "dopants": {"Dy": {"effective_coordination_number": 4.82, "oxygen_bond_angstrom": 2.226, "share_of_its_oxygens_on_Si": 0.56, "share_of_its_oxygens_on_Hf": 0.44}, "Zr": {"effective_coordination_number": 5.02, "oxygen_bond_angstrom": 2.062, "share_of_its_oxygens_on_Si": 0.18, "share_of_its_oxygens_on_Hf": 0.91}}, "Si_O_Si_bridges": 41, "oxygens_on_one_Si": 14, "O_O_bonds": 0}, "structure_from_the_learned_potentials": {"cell_angstrom": [10.5, 10.5, 28.0], "elements": "O O Si O O Si O Si Si O O O Si O O O O O O O O O O Si O O O O O Si Si O Si Si O O O O Si O O O O Si Si O Si Si Si O O Si Si O Si O O O Si O O O Si O Si O O Si O O O Si O O Hf O O O Hf O Hf O O O O O O Hf O O Hf O O O O O Hf O Hf O Hf O Hf O Hf Hf O Hf Hf Hf O Hf O O Hf O O Hf O Hf O Hf O O O O O O O O Hf Hf O Hf O O O O Hf O Hf O O O O Zr Dy Zr O O O O O O Dy", "tags": "10111001000001111011110001100110010111100010001010000010110100100001101012122121121112211211112112221122221222212121212211221221111211122221121211111111111", "positions_angstrom": [[7.246, 8.452, 11.64], [4.267, 9.809, 8.821], [1.085, 0.683, 11.723], [1.602, 1.627, 12.969], [10.44, 1.533, 10.93], [1.011, 0.326, 6.774], [6.202, 9.382, 6.901], [6.556, 1.283, 12.513], [4.406, 6.244, 7.243], [1.91, 1.123, 5.672], [3.037, 5.492, 7.633], [6.726, 3.792, 5.213], [10.164, 8.204, 6.661], [0.931, 6.272, 10.106], [7.858, 1.45, 11.63], [0.426, 9.877, 12.415], [7.279, 4.078, 12.701], [7.624, 4.59, 7.631], [2.431, 8.367, 9.814], [5.668, 10.411, 12.394], [4.836, 4.819, 12.516], [2.312, 0.349, 10.635], [8.337, 10.475, 7.891], [10.288, 6.881, 9.203], [7.386, 8.302, 8.94], [1.937, 3.948, 9.396], [8.861, 10.043, 10.312], [5.408, 3.419, 7.495], [9.9, 5.67, 8.197], [3.24, 7.471, 10.903], [5.756, 8.75, 12.156], [10.489, 1.35, 7.479], [3.357, 1.663, 6.199], [1.918, 5.084, 10.57], [8.288, 2.269, 6.56], [1.475, 4.521, 11.999], [3.351, 5.906, 10.489], [0.883, 5.062, 16.1], [8.194, 8.556, 10.333], [9.252, 4.658, 5.709], [2.946, 2.609, 7.48], [0.332, 9.541, 6.048], [4.704, 8.211, 11.056], [2.288, 4.052, 7.808], [7.985, 3.82, 6.241], [8.599, 2.178, 9.195], [5.993, 3.94, 11.739], [4.647, 9.438, 7.28], [2.707, 9.884, 9.352], [0.233, 6.815, 6.026], [1.908, 10.267, 7.998], [6.268, 4.406, 8.484], [8.918, 1.454, 7.798], [4.84, 5.424, 5.877], [4.266, 4.6, 14.045], [10.433, 8.205, 8.275], [2.499, 7.495, 12.321], [6.268, 4.072, 10.116], [7.622, 9.087, 7.555], [9.23, 7.335, 10.361], [4.16, 0.255, 6.427], [5.475, 5.844, 8.451], [8.945, 1.156, 10.492], [4.175, 7.852, 7.033], [10.364, 5.351, 6.664], [8.543, 8.26, 6.502], [1.026, 4.237, 6.807], [9.466, 7.702, 17.864], [6.859, 1.616, 14.06], [4.233, 2.712, 5.283], [5.42, 2.37, 12.0], [5.255, 3.833, 5.898], [0.308, 4.178, 18.961], [6.762, 0.766, 22.727], [7.039, 2.542, 18.57], [6.765, 4.265, 22.736], [1.511, 0.764, 22.727], [2.865, 0.982, 18.585], [2.806, 9.506, 22.358], [8.934, 9.111, 17.254], [7.246, 5.965, 18.753], [9.532, 2.514, 20.968], [8.18, 0.858, 18.244], [8.472, 7.728, 19.178], [3.415, 5.86, 14.612], [9.203, 7.766, 22.779], [6.81, 6.012, 20.775], [3.411, 7.885, 14.007], [5.941, 9.466, 17.147], [6.807, 9.515, 20.77], [4.764, 7.703, 17.431], [0.331, 0.732, 19.085], [3.584, 9.11, 18.323], [1.076, 7.778, 14.918], [6.811, 2.522, 20.773], [8.999, 6.272, 17.243], [1.797, 6.727, 16.529], [1.559, 6.01, 20.775], [2.809, 2.509, 22.361], [6.763, 7.767, 22.728], [7.209, 9.568, 18.696], [8.244, 4.237, 18.78], [8.058, 9.512, 22.353], [4.279, 9.508, 20.968], [0.145, 0.763, 21.253], [8.059, 2.512, 22.357], [5.453, 2.419, 17.354], [8.059, 6.012, 22.36], [2.807, 6.007, 22.362], [0.144, 7.762, 21.254], [3.952, 7.76, 22.785], [4.516, 0.551, 17.47], [3.957, 4.258, 22.787], [6.061, 6.106, 17.132], [5.393, 7.76, 21.257], [0.611, 7.721, 18.094], [4.281, 6.01, 20.974], [9.817, 0.576, 16.934], [1.51, 7.759, 22.73], [0.148, 4.263, 21.258], [5.841, 0.679, 19.175], [1.772, 9.786, 18.601], [9.203, 0.76, 22.778], [9.53, 9.514, 20.962], [9.768, 0.38, 15.012], [3.951, 0.754, 22.78], [1.561, 2.519, 20.774], [7.906, 3.104, 16.661], [3.428, 6.12, 17.634], [2.956, 3.507, 17.668], [7.469, 3.428, 14.646], [5.398, 4.262, 21.261], [4.011, 0.858, 15.675], [1.5, 2.612, 18.612], [0.208, 2.42, 17.0], [4.283, 2.512, 20.974], [1.557, 9.51, 20.771], [9.206, 4.261, 22.781], [5.392, 0.76, 21.255], [5.517, 4.264, 15.104], [9.686, 4.22, 17.071], [1.514, 4.262, 22.735], [5.875, 7.756, 19.172], [9.531, 6.012, 20.971], [3.393, 8.054, 16.006], [4.639, 4.364, 17.267], [3.739, 1.241, 13.663], [0.785, 9.692, 14.381], [5.333, 8.129, 13.573], [5.678, 4.359, 19.065], [3.237, 3.354, 14.164], [9.4, 3.92, 14.806], [2.745, 9.806, 13.902], [1.066, 10.07, 16.741], [1.023, 3.776, 13.892]]}, "structure_after_r2SCAN": {"cell_angstrom": [10.5, 10.5, 28.0], "elements": "O O Si O O Si O Si Si O O O Si O O O O O O O O O O Si O O O O O Si Si O Si Si O O O O Si O O O O Si Si O Si Si Si O O Si Si O Si O O O Si O O O Si O Si O O Si O O O Si O O Hf O O O Hf O Hf O O O O O O Hf O O Hf O O O O O Hf O Hf O Hf O Hf O Hf Hf O Hf Hf Hf O Hf O O Hf O O Hf O Hf O Hf O O O O O O O O Hf Hf O Hf O O O O Hf O Hf O O O O Zr Dy Zr O O O O O O Dy", "tags": "10111001000001111011110001100110010111100010001010000010110100100001101012122121121112211211112112221122221222212121212211221221111211122221121211111111111", "positions_angstrom": [[7.321, 8.501, 11.611], [4.267, 9.809, 8.821], [1.176, 0.734, 11.656], [1.712, 1.686, 12.875], [10.532, 1.55, 10.838], [1.011, 0.326, 6.774], [6.202, 9.382, 6.901], [6.741, 1.276, 12.553], [4.406, 6.244, 7.243], [1.91, 1.123, 5.672], [3.037, 5.492, 7.633], [6.726, 3.792, 5.213], [10.164, 8.204, 6.661], [0.974, 6.29, 10.064], [7.977, 1.397, 11.595], [0.569, 9.896, 12.312], [7.51, 4.04, 12.605], [7.624, 4.59, 7.631], [2.43, 8.43, 9.866], [5.783, 10.448, 12.436], [5.064, 4.88, 12.43], [2.432, 0.439, 10.599], [8.337, 10.475, 7.891], [10.288, 6.881, 9.203], [7.386, 8.302, 8.94], [1.984, 3.957, 9.396], [8.98, 10.021, 10.256], [5.408, 3.419, 7.495], [9.9, 5.67, 8.197], [3.268, 7.518, 10.912], [5.865, 8.793, 12.187], [10.489, 1.35, 7.479], [3.357, 1.663, 6.199], [2.006, 5.139, 10.516], [8.288, 2.269, 6.56], [1.653, 4.572, 11.955], [3.424, 5.985, 10.412], [1.343, 5.034, 15.846], [8.25, 8.57, 10.3], [9.252, 4.658, 5.709], [2.946, 2.609, 7.48], [0.332, 9.541, 6.048], [4.702, 8.313, 11.164], [2.288, 4.052, 7.808], [7.985, 3.82, 6.241], [8.599, 2.178, 9.195], [6.181, 3.928, 11.702], [4.647, 9.438, 7.28], [2.726, 9.919, 9.346], [0.233, 6.815, 6.026], [1.908, 10.267, 7.998], [6.268, 4.406, 8.484], [8.918, 1.454, 7.798], [4.84, 5.424, 5.877], [4.519, 4.623, 13.954], [10.433, 8.205, 8.275], [2.528, 7.422, 12.325], [6.346, 4.034, 10.082], [7.622, 9.087, 7.555], [9.24, 7.314, 10.362], [4.16, 0.255, 6.427], [5.475, 5.844, 8.451], [9.036, 1.138, 10.444], [4.175, 7.852, 7.033], [10.364, 5.351, 6.664], [8.543, 8.26, 6.502], [1.026, 4.237, 6.807], [10.035, 7.79, 17.613], [7.207, 1.629, 14.041], [4.233, 2.712, 5.283], [5.602, 2.377, 12.046], [5.255, 3.833, 5.898], [0.865, 4.238, 18.669], [7.406, 0.832, 22.408], [7.583, 2.559, 18.288], [7.409, 4.331, 22.418], [2.155, 0.83, 22.409], [3.418, 1.081, 18.147], [3.45, 9.572, 22.04], [9.491, 9.183, 16.984], [7.813, 6.065, 18.428], [10.176, 2.58, 20.649], [8.787, 0.877, 18.168], [9.022, 7.805, 18.911], [3.721, 5.888, 14.591], [9.848, 7.832, 22.461], [7.454, 6.078, 20.457], [3.582, 7.929, 13.902], [6.527, 9.534, 16.798], [7.451, 9.582, 20.451], [5.32, 7.821, 17.092], [0.949, 0.814, 18.779], [4.22, 9.264, 18.041], [1.443, 7.747, 14.89], [7.455, 2.588, 20.455], [9.58, 6.351, 16.997], [2.315, 6.628, 16.395], [2.203, 6.076, 20.457], [3.453, 2.576, 22.042], [7.407, 7.833, 22.41], [7.774, 9.609, 18.387], [8.763, 4.302, 18.414], [8.702, 9.578, 22.035], [4.923, 9.574, 20.649], [0.789, 0.83, 20.935], [8.703, 2.578, 22.039], [6.014, 2.514, 17.037], [8.703, 6.078, 22.042], [3.452, 6.073, 22.044], [0.788, 7.828, 20.936], [4.596, 7.826, 22.467], [5.1, 0.632, 17.108], [4.601, 4.324, 22.469], [6.622, 6.186, 16.804], [6.037, 7.826, 20.939], [1.163, 7.805, 17.927], [4.925, 6.076, 20.656], [10.279, 0.745, 16.726], [2.155, 7.825, 22.412], [0.792, 4.329, 20.939], [6.4, 0.743, 18.849], [2.355, 9.861, 18.234], [9.848, 0.826, 22.46], [10.174, 9.58, 20.643], [10.057, 0.449, 14.836], [4.596, 0.82, 22.462], [2.205, 2.586, 20.455], [8.572, 2.832, 16.438], [4.025, 6.22, 17.481], [3.475, 3.65, 17.364], [7.787, 3.456, 14.544], [6.042, 4.328, 20.943], [4.517, 0.845, 15.325], [2.074, 2.684, 18.299], [0.817, 2.507, 16.66], [4.928, 2.578, 20.655], [2.201, 9.577, 20.453], [9.851, 4.327, 22.462], [6.037, 0.826, 20.937], [5.839, 4.306, 14.936], [10.177, 4.249, 16.821], [2.158, 4.328, 22.417], [6.435, 7.816, 18.836], [10.176, 6.079, 20.653], [3.731, 8.118, 15.883], [5.173, 4.482, 17.053], [3.87, 1.266, 13.408], [0.962, 9.62, 14.274], [5.549, 8.126, 13.604], [6.267, 4.424, 18.786], [3.503, 3.376, 14.031], [9.669, 4.118, 14.63], [2.904, 9.821, 13.737], [1.497, 10.163, 16.433], [1.264, 3.769, 13.812]]}, "notes_on_the_results": {"known_limit": "Where our DFT code holds a lanthanide's 4f shell in the core, it uses pslibrary's PAW files with an added f projector. That projector was set by agreement with VASP, so a repeat in VASP isn't wholly independent. "}, "run_times": ["melt and quench of 2 cells with the learned potential PET-MAD, 64 runs (155 atoms): 1,913 to 5,503 s each on 4 vCPUs (AMD EPYC, Intel Xeon).", "r²SCAN relaxation in our DFT code, 128 runs (155 atoms): 96 to 713 s each on 16 vCPUs (AMD EPYC, Intel Xeon).", "HSE06 single point in our DFT code, 4 runs (155 atoms): 552 to 812 s each on 16 vCPUs (AMD EPYC)."]}